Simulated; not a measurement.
{"formula": "Zr6AuC4", "space_group": "Cmcm", "property": "relaxed structure and formation energy", "method": {"name": "r²SCAN", "program": "our DFT code", "known_error": "On alloys and other crystals with few anions or none in our tests, it missed measured formation enthalpies by 0.05 eV per atom and volumes by 1.5% on average. Its competing phases and elements may have used any of our builds. Put on one zero, their energies agreed within 0.13 meV per atom in nine of ten, but about one magnetic run in fifty ended in another state."}, "notes": ["A learned potential took the relaxation's first steps, and DFT finished it. No distortion of lower symmetry was looked for, except any that an order of spins or orbitals brings, so the crystal may be unstable against one.", "The values with spin–orbit coupling rest on a further run, with no atom moved. All the others leave it out. In our tests on six compounds, our DFT code and VASP differed by 0.01 eV per atom on average in the coupling's effect on the formation energy.", "The hull is built from a list of measured and predicted phases of these elements, in the same method. Most of those were relaxed by a learned potential and then loosely by DFT, which in a few left the potential's cell as it was.", "In our tests the cohesive energies of 22 transition metals missed by 0.4 eV per atom on average, and a compound carries its elements' errors in proportion.", "The states at the Fermi level are averaged over about 0.1 eV.", "A label such as Zr1 counts that element's sites, in the structure's order.", "The formation energy is relative to ω-Zr (lower in r²SCAN than its usual form), fcc Au and graphite.", "Our list of phases has no other structure of this formula, so none was compared."], "values": {"formation_energy_eV_per_atom": -0.909, "energy_above_hull_meV_per_atom": 0, "cohesive_energy_eV_per_atom": 7.09, "band_gap_eV": 0.0, "states_at_fermi_level_per_eV_per_atom": 0.36, "unenhanced_sommerfeld_coefficient_mJ_per_K2_per_mol_of_atoms": 0.84, "density_g_per_cm3": 7.76, "volume_Å3_per_atom": 15.42, "magnetic_order": "none", "formation_energy_with_spin_orbit_eV_per_atom": -0.921, "band_gap_with_spin_orbit_eV": 0.0, "states_at_fermi_level_with_spin_orbit_per_eV_per_atom": 0.35, "dimensions_of_bonding": 3, "is_polar": false, "nearest_neighbours_Å": {"Zr–C": 2.26, "Zr–Au": 2.73}, "neighbours": {"Zr1": "6 C (2 at 2.39 and 4 at 2.41 Å) and 12 Zr (4 at 3.17, 4 at 3.34 and 4 at 3.39 Å) [ZrC₆ octahedron]", "Zr2": "2 C at 2.38 Å (148° apart), 2 Au at 2.73 Å and 10 Zr (4 at 3.24, 2 at 3.39 and 4 at 3.61 Å) [1 more Au at 3.50 Å]", "Zr3": "5 C (1 at 2.29, 2 at 2.38 and 2 at 2.41 Å), 12 Zr at 3.22 to 3.61 Å and 1 Au at 3.33 Å", "Zr4": "3 C (1 at 2.26 and 2 at 2.27 Å), 2 Au at 2.84 Å and 10 Zr at 3.17 to 3.60 Å", "Au": "8 Zr (2 at 2.73, 4 at 2.84 and 2 at 3.33 Å)", "C1 and C2": "6 Zr at 2.26 to 2.41 Å"}, "shortest_distances_of_other_pairs_Å": {"Au–Au": 3.39}, "lowest_mixture_of_other_formulas": [{"formula": "Zr6C5", "space_group": "C2/m", "share_of_atoms": 0.6, "formation_energy_eV_per_atom": -0.975, "structure_is_from": "Alexandria"}, {"formula": "Zr2AuC", "space_group": "Cmcm", "share_of_atoms": 0.218, "formation_energy_eV_per_atom": -0.834, "structure_is_from": "OQMD"}, {"formula": "Zr3AuC", "space_group": "Cmcm", "share_of_atoms": 0.182, "formation_energy_eV_per_atom": -0.756, "structure_is_from": "OQMD"}], "energy_above_that_mixture_meV_per_atom": -5}, "structure": {"cell": {"a": 3.385, "b": 11.262, "c": 17.792}, "sites": [["Zr", "4a", 0, 0, 0], ["Zr", "4c", 0, 0.1477, 0.25], ["Zr", "8f", 0, 0.2755, 0.5772], ["Zr", "8f", 0, 0.4619, 0.149], ["Au", "4c", 0, 0.8374, 0.25], ["C", "8f", 0, 0.0894, 0.1217], ["C", "8f", 0, 0.3609, 0.0395]], "relaxed_in": "r²SCAN", "before_relaxation": {"source": "a calculated one from the Alexandria database", "space_group": "Cmcm", "cell": {"a": 3.396, "b": 11.301, "c": 17.884}, "sites": [["Zr", "4a", 0, 0, 0], ["Zr", "4c", 0, 0.1465, 0.25], ["Zr", "8f", 0, 0.275, 0.5771], ["Zr", "8f", 0, 0.4622, 0.1481], ["Au", "4c", 0, 0.8382, 0.25], ["C", "8f", 0, 0.0901, 0.1218], ["C", "8f", 0, 0.3608, 0.0393]]}}, "notes_on_the_results": {"notes": ["Through its 2 to 6 C, each Zr shares edges with 0 to 12 Zr, and corners with 6 to 10 Zr (Zr–C–Zr 88 to 179°). That count leaves out Au.", "No lower state came from starting with parallel spins. The relaxation ended with a net 0.19 μB in its cell of 22 atoms, which counts as only a trace, so the final run had no spin."]}, "run_times": {"relaxation_and_ground_state": ["The learned potential PET-MAD, first guess at the structure, which DFT may not use (22 atoms): 10 s on 4 vCPUs (Intel Xeon).", "Our DFT code, r²SCAN single point, 2 runs (22 atoms): 20 s (96 k-points, light settings) and 36 s (40 k-points, spin-polarised) on 4 vCPUs (Intel Xeon).", "Our DFT code, r²SCAN single point, 3 runs (22 atoms): from 12 s (96 k-points, spin-polarised, light settings) to 20 s (300 k-points) on 16 vCPUs (AMD EPYC), summing to 51 s.", "Our DFT code, r²SCAN relaxation, 2 runs (22 atoms, 225 k-points, spin-polarised, 5 steps): 59 to 65 s each on 16 vCPUs (AMD EPYC).", "Our DFT code, r²SCAN single point with band energies (22 atoms, 160 k-points, bands at 143 k-points): 26 s on 16 vCPUs (AMD EPYC).", "Our DFT code, r²SCAN single point with density of states (22 atoms, 54 k-points, 432-point k-mesh for the density of states): 15 s on 16 vCPUs (AMD EPYC).", "Our DFT code, r²SCAN+SOC single point with density of states (22 atoms, 54 k-points, 432-point k-mesh for the density of states): 47 s on 16 vCPUs (AMD EPYC).", "Together these used 75 vCPU-minutes."]}}